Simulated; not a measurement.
{"title": "Ag dissolved in Ta₂C", "series": ["Ag in conducting carbides, between the sites", "Ag in conducting carbides, on a metal's site", "Ag in conducting carbides, on a non-metal's site", "Guests in Ta₂C, between the sites", "Guests in Ta₂C, on the C site", "Guests in Ta₂C, on the Ta site"], "method": "Plane-wave PAW DFT in our DFT code, in a neutral periodic cell of the ideal crystal, of fixed size, at 0 K, with no zero-point energy or spin–orbit coupling. The learned potentials PET-MAD-S 1.6 and PET-OMat-S 1.0 proposed starting structures, and give none of the values. r²SCAN relaxed them with quicker settings: a 2×2×2 k-mesh, a smearing of 0.2 eV, coarser grids, larger cores for a host's late metals, and plane waves that fade out around 390 eV. r²SCAN's energies are single points at those structures, on a 6×6×6 mesh (interpolated from a coarser one) with that cutoff at 450 eV and a search for lower electronic and magnetic states, and are extrapolated from a smearing of 0.1 eV to none. PBEsol, RPBE and optB86b-vdW gave single points on the coarse mesh, with spin only where r²SCAN has moments and with those structures stretched to each one's own lattice, and take r²SCAN's correction for the mesh. Tantalum has 13 valence electrons.", "definitions": "A solution energy is that of putting one guest atom in the crystal, and is positive where that costs energy. The guest comes from face-centred cubic Ag. A removed host atom goes to a reservoir at either of two limits. Each is where the host meets that pure element (body-centred cubic Ta; diamond) or, if that comes first, where the other element's vacancies cost nothing. Each method has its own limits, which are named as in r²SCAN. These are outer bounds, which ignore antisites, the host's other compounds and any that the guest would form. A relaxation volume is by how much the defect would swell the crystal at a fixed shape (which the bulk modulus also assumes), from the cell's pressure. The strain energy is roughly what that swelling would take off the solution energy, and hasn't been taken off. A route's highest saddle includes the making of any vacancy, and so is its activation energy in equilibrium, along its easiest direction. Routes and sites that aren't listed aren't compared, and may be lower.", "known_errors": "These solution energies haven't been checked against measurements. Interstitials' barriers in compounds haven't been checked against measurements. In compounds, activation energies were on average 51% off the measured ones, and 9 of 10 were too high. That misses our mark for the values. In tests, a final mesh 1.6 times as dense moved 9 solution energies by 0.03 eV on average (0.9% of their size, and 0.06 eV at most). Cells of twice the size moved 15 solution energies by 0.05 eV on average (1.4% of their size, and 0.19 eV at most). VASP in our DFT code's place moved 9 solution energies by 0.01 eV on average (0.3% of their size, and 0.03 eV at most).", "doubts": ["Some of these results are doubtful; see the notes after them."], "host": {"name": "Ta₂C", "structure": "anti-CdI₂ type", "space_group": "P-3m1 (164)", "r²SCAN lattice constants, Å": [3.11, 3.11, 4.942], "r²SCAN bulk modulus, GPa": 270, "supercell": "108 sites, at least 11.85 Å from their images", "formation energy, eV per atom": {"r²SCAN": -0.73, "PBEsol": -0.67, "RPBE": -0.66, "optB86b-vdW": -0.66}, "r²SCAN mean Bader charges, e": {"Ta": 1.0, "C": -2.01}, "r²SCAN chemical potentials, in eV from the pure elements'": {"Ta-rich": {"Ta": 0.0, "C": -2.19}, "C-rich": {"Ta": -1.1, "C": 0.0}}}, "sites": {"on the Ta site": {"solution energy, eV": {"against pure Ta": {"r²SCAN": 4.03, "PBEsol": 3.88, "RPBE": 3.88, "optB86b-vdW": 3.84}, "Ta-rich": {"r²SCAN": 4.03, "PBEsol": 3.88, "RPBE": 3.88, "optB86b-vdW": 3.84}, "C-rich": {"r²SCAN": 2.93, "PBEsol": 2.88, "RPBE": 2.89, "optB86b-vdW": 2.84}}, "agreement": "r²SCAN, PBEsol, RPBE and optB86b-vdW put its value against pure Ta from 3.84 to 4.03 eV, a spread of 5% of r²SCAN's value.", "in r²SCAN": {"guest's nearest atoms' distances, Å": {"C": [2.46, 2.46, 2.46], "Ta": [2.85, 2.85, 2.85, 3.08, 3.08, 3.08, 3.08, 3.08, 3.08]}, "guest's moment, μB": 0.0, "relaxation volume, Å³": 1.3, "those distances in the perfect crystal, Å": {"C": [2.19, 2.19, 2.19]}, "guest's distance from the site, Å": 0.27, "largest move of a host atom, Å": 0.1, "strain energy of the fixed cell, eV": 0.0, "atoms around the guest (x y z from it, Å)": "C -1.62 -0.94 1.59; C 1.62 -0.94 1.59; C 0.00 1.87 1.59; Ta 0.00 -1.82 -2.20; Ta 1.58 0.91 -2.20; Ta -1.58 0.91 -2.20; Ta -1.55 -2.65 0.28; Ta 1.55 -2.65 0.28; Ta 3.07 -0.02 0.28; Ta 1.52 2.67 0.28; Ta -3.07 -0.02 0.28; Ta -1.52 2.67 0.28; Ta 1.52 0.88 2.76; Ta 0.00 -1.76 2.76; Ta -1.52 0.88 2.76"}}, "on the C site": {"solution energy, eV": {"against pure C": {"r²SCAN": 9.24, "PBEsol": 8.8, "RPBE": 8.82, "optB86b-vdW": 8.71}, "Ta-rich": {"r²SCAN": 7.05, "PBEsol": 6.8, "RPBE": 6.84, "optB86b-vdW": 6.72}, "C-rich": {"r²SCAN": 9.24, "PBEsol": 8.8, "RPBE": 8.82, "optB86b-vdW": 8.71}}, "agreement": "r²SCAN, PBEsol, RPBE and optB86b-vdW put its value against pure C from 8.71 to 9.24 eV, a spread of 6% of r²SCAN's value.", "in r²SCAN": {"guest's nearest atoms' distances, Å": {"Ta": [2.49, 2.49, 2.49, 2.49, 2.49, 2.49], "C": [3.13, 3.13, 3.13, 3.13, 3.13, 3.13]}, "guest's Bader charge, e": -1.03, "guest's Bader volume, Å³": 16.9, "guest's moment, μB": 0.0, "relaxation volume, Å³": 16.8, "those distances in the perfect crystal, Å": {"Ta": [2.19, 2.19, 2.19, 2.19, 2.19, 2.19]}, "guest's distance from the site, Å": 0.0, "largest move of a host atom, Å": 0.3, "strain energy of the fixed cell, eV": 0.16, "atoms around the guest (x y z from it, Å)": "Ta 0.00 -2.04 -1.43; Ta 1.77 -1.02 1.43; Ta 1.77 1.02 -1.43; Ta -1.77 -1.02 1.43; Ta -1.77 1.02 -1.43; Ta 0.00 2.04 1.43; C 1.56 -2.71 0.00; C 3.13 0.00 0.00; C -1.57 -2.71 0.00; C -3.13 0.00 0.00; C 1.56 2.71 0.00; C -1.57 2.71 0.00"}}, "added, as an interstitial": {"solution energy, eV": {"r²SCAN": 8.47, "PBEsol": 7.99, "RPBE": 8.11, "optB86b-vdW": 8.06}, "agreement": "r²SCAN, PBEsol, RPBE and optB86b-vdW put it from 7.99 to 8.47 eV, a spread of 6% of r²SCAN's value.", "in r²SCAN": {"form": "The guest lies off the sites, 2.16 Å from the nearest.", "guest's nearest atoms' distances, Å": {"Ta": [2.43, 2.43, 2.43, 2.43, 2.43, 2.43], "C": [2.55, 2.55]}, "guest's Bader charge, e": -1.45, "guest's Bader volume, Å³": 17.3, "guest's moment, μB": 0.0, "relaxation volume, Å³": 24.2, "atoms around the guest (x y z from it, Å)": "Ta -1.72 -0.99 -1.39; Ta 0.01 -1.99 1.39; Ta -1.72 1.00 1.39; Ta 1.74 -0.99 -1.38; Ta 0.01 2.00 -1.38; Ta 1.73 1.00 1.38; C 0.01 0.01 -2.55; C 0.01 0.01 2.55", "strain energy of the fixed cell, eV": 0.33}}}, "compared": {"Ta-rich": {"lowest of these sites": {"r²SCAN": "Ta site", "PBEsol": "Ta site", "RPBE": "Ta site", "optB86b-vdW": "Ta site"}, "each route's highest saddle over the guest on its lowest site, eV": {"as an interstitial": {"r²SCAN": 7.18, "PBEsol": 6.95, "RPBE": 6.86, "optB86b-vdW": 6.95}, "by Ta vacancies": {"r²SCAN": 8.03, "PBEsol": 7.74, "RPBE": 7.45, "optB86b-vdW": 7.62}}, "lowest of these routes": {"r²SCAN": "as an interstitial", "PBEsol": "as an interstitial", "RPBE": "as an interstitial", "optB86b-vdW": "as an interstitial"}}, "C-rich": {"lowest of these sites": {"r²SCAN": "Ta site", "PBEsol": "Ta site", "RPBE": "Ta site", "optB86b-vdW": "Ta site"}, "each route's highest saddle over the guest on its lowest site, eV": {"as an interstitial": {"r²SCAN": 8.28, "PBEsol": 7.95, "RPBE": 7.85, "optB86b-vdW": 7.95}, "by Ta vacancies": {"r²SCAN": 6.93, "PBEsol": 6.74, "RPBE": 6.46, "optB86b-vdW": 6.63}}, "lowest of these routes": {"r²SCAN": "by Ta vacancies", "PBEsol": "by Ta vacancies", "RPBE": "by Ta vacancies", "optB86b-vdW": "by Ta vacancies"}}}, "notes_on_the_results": {"doubts": ["With the quicker settings r²SCAN also found a structure 0.40 eV under the lowest interstitial, in which the defect has come apart or disordered the host. It isn't counted.", "The route as an interstitial has doubts, which its own record lists.", "The route by Ta vacancies has doubts, which its own record lists."]}, "run_times": ["r²SCAN relaxation of the perfect supercell, in our DFT code (108 atoms): 64 s on 16 vCPUs (AMD EPYC).", "r²SCAN single points at the full cutoff, on the fine mesh with a search for lower electronic states, and on the coarse mesh, in our DFT code, 7 runs (108 to 109 atoms): 654 to 2,007 s each on 16 vCPUs (AMD EPYC, AMD EPYC 9755, Intel Xeon).", "single points in PBEsol, RPBE, optB86b-vdW, in our DFT code, 4 runs (108 to 109 atoms): 95 to 703 s each on 8 vCPUs (AMD EPYC).", "relaxations of a reference crystal or molecule in each functional, in our DFT code, 8 runs (1 to 8 atoms): 5 to 25 s each on 8 vCPUs (AMD EPYC, Intel Xeon).", "a search for single sites' forms with the learned potential PET-OMat-S 1.0, which only proposes structures, 2 runs (108 atoms): 30 to 58 s each on 4 vCPUs (AMD EPYC).", "r²SCAN relaxations of one site, in our DFT code, 2 runs (108 atoms): 81 to 87 s each on 8 vCPUs (AMD EPYC).", "a search for forms and paths with the learned potential PET-OMat-S 1.0, which only proposes structures, 2 runs (109 atoms): 1,465 to 1,641 s each on 8 vCPUs (AMD EPYC, Intel Xeon).", "a stretch of the search for the lowest path, which is many r²SCAN relaxations and elastic bands, in our DFT code, 3 runs (109 atoms): 2,365 to 2,874 s each on 16 vCPUs (AMD EPYC, AMD EPYC 9755, Intel Xeon).", "single points in HSE06, in our DFT code (109 atoms): 56 s on one H100."]}